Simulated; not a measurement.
{"formula": "CaAg10In2", "space_group": "Fmmm", "property": "orbital make-up of the electronic states", "method": {"name": "r²SCAN, with Löwdin's projections of the states", "program": "our DFT code", "known_error": "In our tests on 61 crystals, our DFT code and VASP agreed within 0.05 eV on a centre and 1 point on a share nine times in ten, but another choice of orbitals often changes a share by 10 to 60% of itself, and typically moves a centre by 0.1 eV, or by 0.3 for an early metal's d and 0.7 for a metal's p."}, "notes": ["Our DFT code projects the states on free atoms' orbitals, made orthogonal by Löwdin's method, and our own script averages over energy, so counts and shares are approximate.", "A shell's centre is the mean energy of the middle 80% of its filled states, over all its element's atoms, and its marks are the means around their 10% and 90% points. Its count includes its share of the bonds, so a formally empty shell has one too.", "Energies are from the Fermi level, and states are counted down to −12 eV, or −17 for In 5s and In 5p. A shell may have gaps between its marks, so its centre is a mean and needn't be a level. Weight in a distant band can pull a mark far out, and the centre too.", "Densities of states are of both spins, and are converged to about 5%, except beside narrow peaks and in dips. Those at the Fermi level are averaged over about 0.1 eV, so beside a steep edge they take in its tail.", "The empty d shell of Ca is projected on for the shares, and not for the counts.", "The d shell of Ca is wide enough to take in part of the neighbours' states, so its weight at the Fermi level can be too high.", "These states are calculated without spin–orbit coupling, which would split In 5p."], "caution": "Some of these results are doubtful; see the notes after them.", "structure": {"cell": {"a": 5.602, "b": 13.312, "c": 13.798}, "sites": [["Ca", "4a", 0, 0, 0], ["Ag", "8e", 0.25, 0.25, 0], ["Ag", "16m", 0, 0.1085, 0.3944], ["Ag", "16m", 0, 0.1804, 0.1719], ["In", "8d", 0.25, 0, 0.25]], "relaxed_in": "r²SCAN", "starting_structure": "a calculated one from the Alexandria database"}, "values": {"filled_shells": {"Ag 4d": {"electrons_per_atom": 9.9, "centre_eV": -4.9, "lower_mark_eV": -6.1, "upper_mark_eV": -3.7}, "In 5s": {"electrons_per_atom": 1.2, "centre_eV": -6.29, "lower_mark_eV": -8.9, "upper_mark_eV": -1.3}, "In 5p": {"electrons_per_atom": 2.7, "centre_eV": -3.41, "lower_mark_eV": -7.1, "upper_mark_eV": -0.6}}, "states_at_the_fermi_level_per_eV_per_atom": 0.29, "mean_states_per_eV_per_atom_in_ranges_from_the_fermi_level": {"−1.5 to 0 eV": 0.28, "−0.3 to 0 eV": 0.28, "0 to 0.3 eV": 0.32, "0 to 1.5 eV": 0.33}, "shares_at_the_fermi_level_percent": {"In 5p": 24, "Ag 4d": 10, "Ca 3d": 9, "In 5s": 4, "the rest": 53}, "states_at_the_fermi_level_per_eV_per_atom_of_its_element": {"Ca 3d": 0.33, "Ag 4d": 0.039, "In 5s": 0.082, "In 5p": 0.45}}, "ground_state": {"method": "r²SCAN", "program": "our DFT code", "energy_above_hull_meV_per_atom": 73, "magnetic_order": "none"}, "notes_on_the_results": {"notes": ["Within 1.5 eV of the Fermi level the density of states, per eV and atom and averaged over about 0.1 eV, is highest (0.44) at the upper end of that range. Within 1.5 eV of the Fermi level it is lowest (0.23) at −1.30 eV.", "The rest of the states lies in shells that aren't named, such as most elements' outer s, or in no orbital, as between the atoms. At the Fermi level it is so large that the named shells are a poor description. Most metals' empty p shells aren't projected on, so their neighbours' counts and shares take in part of that weight."]}, "run_times": {"this_property": ["Our DFT code, r²SCAN single point with density of states, 2 runs (13 atoms, 8×8×8 k-mesh, 14×14×14 k-mesh for the density of states): 75 s to 1.8 min each on 16 vCPUs (Intel Xeon).", "Of these, the runs added for the analysis of the shells (methods run: r²SCAN) used 28 vCPU-minutes.", "Of these, the runs added for the analysis of the Fermi level (methods run: r²SCAN) used 20 vCPU-minutes.", "A calculation may also rest on runs that weren't added for it."]}}